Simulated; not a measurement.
{"film": "phosphosilicate glass with one P to eight Si", "gas": "H₂S", "bond": "P–O", "reaction": "P–O + H₂S → P–SH + H–O", "method": "Plane-wave PAW DFT in VASP 6.6.1, at Γ, in fixed periodic cells with one molecule and no spin. The learned potential PET-MAD, with D3(BJ), proposed paths from each bond's roomiest sides, chose the bonds that DFT repeats, and chose the optimiser's steps. r²SCAN+rVV10 converged every minimum and saddle on its own forces at 400 eV, and relaxed down both sides of each saddle. Vibrations, and the energies that an outcome or a doubt quotes, are also at those settings. The other energies are single points at those structures, at 600 eV and with harder PAW datasets for most non-metals, in r²SCAN+rVV10, r²SCAN, rev-vdW-DF2 and PBE0-D3(BJ), of which the last three may prefer other structures. The top and the products were also tried as a triplet and with opposed spins, in r²SCAN+rVV10.", "cells": "The film is modelled by 5 periodic cells, with no surface, which were chosen from 12 for a low energy and a wide gap. Each was built from chosen groups, with no dangling bond, by Wooten, Winer and Weaire's bond switching on our own rough springs, at a chosen 2.2 g/cm³, so its chemistry is assumed, and a deposited film has more defects. The learned potential PET-MAD-S 1.6 then relaxed each, with or without a brief anneal, and kept whichever of 50 or more local disturbances lowered it, and r²SCAN+rVV10 relaxed it to zero stress. This record uses 3 of them, with their atoms relaxed again in VASP.", "atoms_in_a_cell": {"Si": 32, "P": 4, "O": 74}, "check_against_measurements": "These reactions missed our check against the literature, which is thin, and covers only H₂O and H₂ at Si–O, Ge–O, Si–Si and Si–N. With zero-point energies, r²SCAN+rVV10's lowest energies of reaction were 0.5 to 1.6 eV under four measured enthalpies, in silica, a sodium silicate and amorphous silicon, with one sign right. That mean error of 1.1 eV, or 530% of their size, misses both our first mark of 35% and the looser 0.3 eV that replaced it. Looking afterwards, we found each measured value between our lowest and typical ones, so these quickly made cells' most strained bonds are probably weaker than those that such measurements see. Only two of three measured orders were right, as H₂ came out harder to free from silicon than from its nitride. Two barriers met their mark of 25% on average, which says little: H₂'s release from silicon was 36% too high, and SiO₂'s typical barrier for H₂O matched a value that a model only extrapolates from the growth of cracks.", "known_errors": "In 14 such reactions of small molecules, all four functionals put the top too low against CCSD(T), by 0.16 to 0.23 eV on average (12 to 18%). So their agreement doesn't bound the error, and a rate may be 10³ to 10⁴ times too high at 25 °C, though tunnelling would raise the true one. Their energies of reaction were 0.03 to 0.05 eV off (4 to 8%). At 26 bonds in films, none of them a sulphide or selenide, our second DFT code agreed in r²SCAN+rVV10 to about 0.01 eV (1 to 2%). So did a 2×2×2 mesh, but for In₂O₃ and silicon's Si–Si, where it was 0.05 to 0.08 eV higher (3 to 13%). The search can miss the molecule's lowest pose near a bond, which leaves a barrier too low. The rest is by the learned potential. In a cell twice as wide, tops moved by 0.05 eV on average (3%) and products by 0.08 eV (13%), mostly down. The choice of random bonds leaves a typical value unsure by about 0.2 eV (11% of a top, and 27% of an energy of reaction), and a lowest value depends on these cells' few most strained bonds. In eight cases of silicon's compounds with no metal, a search with twice the effort moved no lowest or median top or energy of reaction by over 0.07 eV (7% of their mean size).", "definitions": "The molecule H–Y splits across one of the film's bonds M–X, to give M–Y and X–H. Here M is P, X is O, and Y is the molecule's S. Paths on which the molecule first adds to M's P=O, whose O then passes H to X, were searched too. Energies over the free gas include the strain of making room in a cell of fixed volume, which a surface would spare, and which can outweigh the bonds' own energies in a dense film or for a large molecule. The molecule reacts alone, inside the film. A second molecule, a surface, a charge or a radical can lower the barrier greatly. Other reactions, as where H goes to an atom that isn't bonded to M, weren't searched, and may be easier or end lower. These products too may lie lower once they have moved further apart. The top is the path's highest saddle, and the barrier counts from the lowest minimum found before it, which is usually the intact molecule near the bond or bound to M. Its way through the film to that minimum isn't included, and may be the slower step. The potential also proposed other forms of the molecule and of the products near the path's two ends, and the ways between those and the path weren't followed. The energy of reaction is that of the products' lowest form found. Where the film relaxed lower once the gas was taken away, energies count from that. Rates are for one bond, by harmonic transition-state theory, with no tunnelling or back reaction. Only the molecule, M, X and X's own H vibrate, none more softly than 60 cm⁻¹. A prefactor goes with the barrier as given, and so holds the zero-point term. The rate at 1 bar is the rate once there times the chance that a molecule is there, in equilibrium with an ideal gas, and free energies have each gas at 1 bar. The film needn't last at these temperatures.", "search": "The cells have 36 such bonds. The potential searched 24 at random, and 12 more whose tops or products were their cell's lowest in a quicker look at the rest. At the random ones it found a saddle at 24. Those counts aren't DFT's. At each bond with a barrier the potential then tried eight more poses of the intact molecule, and any in which the film had moved far or settled was passed over. DFT relaxed the lowest if it looked likely to add at least 0.08 eV and a tenth to the barrier, beyond any lasting change of the film at the path's start. The potential also tried these bonds' products with Y and P's terminal O exchanged, and DFT relaxed any clearly lower form. Where like gases had a path by way of P=O at a bond, their saddles were tried there too, and the run times include those gases' searches. A bond's products may be those of another path there, with Y on another side of P.", "summary_eV": {"the lowest top over the free gas": {"r²SCAN+rVV10": 1.33, "r²SCAN": 1.66, "rev-vdW-DF2": 1.26, "PBE0-D3(BJ)": 1.31, "note": "The path's stretches weren't all joined by saddles' own descents, so it may have a further hump."}, "the barrier at the bond with the lowest top": {"r²SCAN+rVV10": 1.76, "r²SCAN": 1.77, "rev-vdW-DF2": 1.63, "PBE0-D3(BJ)": 1.74, "note": "The path's stretches weren't all joined by saddles' own descents, so it may have a further hump."}, "the lowest energy of reaction": {"r²SCAN+rVV10": -0.21, "r²SCAN": 0.1, "rev-vdW-DF2": -0.24, "PBE0-D3(BJ)": -0.26}, "a typical top over the free gas": {"r²SCAN+rVV10": 1.94, "r²SCAN": 2.3, "rev-vdW-DF2": 1.88, "PBE0-D3(BJ)": 1.94, "note": "It's over 3 bonds. A doubt at one of them: The path's stretches weren't all joined by saddles' own descents, so it may have a further hump. A doubt at one of them: The path's stretches weren't all joined by saddles' own descents, so it may have a further hump. The path's own end is only 0.15 eV under its top, so the way on to the products' lowest form may pass higher. A doubt at one of them: The path's stretches weren't all joined by saddles' own descents, so it may have a further hump."}, "a typical barrier": {"r²SCAN+rVV10": 2.26, "r²SCAN": 2.29, "rev-vdW-DF2": 2.13, "PBE0-D3(BJ)": 2.27, "note": "It's over 3 bonds. A doubt at one of them: The path's stretches weren't all joined by saddles' own descents, so it may have a further hump. A doubt at one of them: The path's stretches weren't all joined by saddles' own descents, so it may have a further hump. The path's own end is only 0.15 eV under its top, so the way on to the products' lowest form may pass higher. A doubt at one of them: The path's stretches weren't all joined by saddles' own descents, so it may have a further hump."}, "a typical energy of reaction": {"r²SCAN+rVV10": 0.76, "r²SCAN": 1.11, "rev-vdW-DF2": 0.73, "PBE0-D3(BJ)": 0.73, "note": "It's over 3 bonds."}}, "methods_agree_on": {"the sign of the lowest energy of reaction": false, "the sign of a typical energy of reaction": true, "the order of the bonds' tops": false, "the order of their energies of reaction": true}, "bonds": [{"cell": 1, "atoms_M_and_X": [34, 98], "chosen_for": "a low top", "outcome": "The path has 2 saddles. The barrier counts from another minimum of the molecule's, which lies 0.14 eV under the path's start. With the rest of the film held, the reacting atoms have no unstable vibration at the top, so their softest stands in for it, and any rate is rougher. The products' lowest form is 0.30 eV under the path's own end.", "over_the_free_gas_and_the_bare_film_eV": {"before the top": {"r²SCAN+rVV10": -0.44, "r²SCAN": -0.11, "rev-vdW-DF2": -0.37, "PBE0-D3(BJ)": -0.44}, "top": {"r²SCAN+rVV10": 1.33, "r²SCAN": 1.66, "rev-vdW-DF2": 1.26, "PBE0-D3(BJ)": 1.31}, "products": {"r²SCAN+rVV10": -0.19, "r²SCAN": 0.13, "rev-vdW-DF2": -0.22, "PBE0-D3(BJ)": -0.22}}, "barrier_eV": {"r²SCAN+rVV10": 1.76, "r²SCAN": 1.77, "rev-vdW-DF2": 1.63, "PBE0-D3(BJ)": 1.74}, "r²SCAN+rVV10": {"zero-point_energies_to_add_eV": {"before the top": 0.06, "top": 0.12, "products": 0.14}, "each_step's_start,_saddle_and_end_over_the_path's_start,_at_the_search's_settings,_eV": [[0.97, 1.38, 1.29], [1.31, 1.65, 0.45]], "bare_film": {"M's_neighbours_Å": "O 1.45, O 1.55, O 1.57, O 1.58", "X's_neighbours_Å": "P 1.58, Si 1.64", "angles_at_X_from_M_degrees": [143], "distances_Å": {"M–X": 1.58}, "Bader_charges": {"M": 3.77, "X": -1.61}, "gap_at_Γ_eV": {"r²SCAN+rVV10": 5.77, "PBE0-D3(BJ)": 7.79}}, "before the top": {"distances_Å": {"M–X": 1.58, "M–Y": 4.71, "Y–H": 1.34, "X–H": 5.1}, "Bader_charges": {"M": 3.77, "X": -1.61, "Y": 0.12, "H": -0.05}, "Y's_neighbours_Å": "H 1.34, H 1.34", "gap_at_Γ_eV": {"r²SCAN+rVV10": 4.7, "PBE0-D3(BJ)": 6.42}}, "top": {"distances_Å": {"M–X": 2.17, "M–Y": 2.09, "Y–H": 3.64, "X–H": 1.67}, "Bader_charges": {"M": 3.35, "X": -1.53, "Y": -0.34, "H": 0.68}, "other_bonds_changed": {"made": {"O–H(H)": 1}}, "gap_at_Γ_eV": {"r²SCAN+rVV10": 5.03, "PBE0-D3(BJ)": 6.81}}, "products": {"distances_Å": {"M–X": 3.56, "M–Y": 2.07, "Y–H": 4.11, "X–H": 0.98}, "Bader_charges": {"M": 3.33, "X": -1.48, "Y": -0.38, "H": 0.68}, "Y's_neighbours_Å": "H 1.35, P 2.07", "gap_at_Γ_eV": {"r²SCAN+rVV10": 5.11, "PBE0-D3(BJ)": 6.89}}, "atoms_about_M_at_the_top_Å": "P(M) 0.00 0.00 0.00; O 0.28 -0.45 -1.45; O 0.08 1.55 0.09; O 0.38 -0.94 1.18; H(H) 1.39 -0.88 1.18; S(Y) -2.07 -0.26 0.19; O(X) 2.16 0.16 0.13; H -2.32 0.76 -0.65; Si -0.35 -1.58 -2.48; Si 0.86 2.65 1.03; Si 3.65 -0.03 -0.38; O 2.31 3.01 0.46; O 3.87 -1.12 -1.57; O 4.57 -0.53 0.86; O 4.40 1.29 -0.97", "rates": {"25 °C": {"log10_prefactor_per_s": 10.7, "log10_rate_once_there_per_s": -19.1, "log10_rate_at_1_bar_per_s": -19.9, "its_range_over_the_methods": [-25.5, -18.7], "free_energy_of_reaction_eV": 0.43}, "400 °C": {"log10_prefactor_per_s": 11.0, "log10_rate_once_there_per_s": -2.2, "log10_rate_at_1_bar_per_s": -6.3, "its_range_over_the_methods": [-8.8, -5.8], "free_energy_of_reaction_eV": 1.04}, "900 °C": {"log10_prefactor_per_s": 11.1, "log10_rate_once_there_per_s": 3.5, "log10_rate_at_1_bar_per_s": -1.5, "its_range_over_the_methods": [-3.0, -1.2], "free_energy_of_reaction_eV": 1.79}}}, "doubts": ["Some of these results are doubtful; see the notes after them."], "notes_on_the_results": {"doubts": ["The path's stretches weren't all joined by saddles' own descents, so it may have a further hump."]}}, {"cell": 1, "atoms_M_and_X": [36, 82], "chosen_for": "being typical", "outcome": "The path has 3 saddles. The barrier counts from another minimum of the molecule's, which lies 0.03 eV under the path's start. The products' lowest form is 0.07 eV under the path's own end.", "over_the_free_gas_and_the_bare_film_eV": {"before the top": {"r²SCAN+rVV10": -0.45, "r²SCAN": -0.13, "rev-vdW-DF2": -0.39, "PBE0-D3(BJ)": -0.46}, "top": {"r²SCAN+rVV10": 1.92, "r²SCAN": 2.29, "rev-vdW-DF2": 2.02, "PBE0-D3(BJ)": 1.92}, "products": {"r²SCAN+rVV10": 0.77, "r²SCAN": 1.14, "rev-vdW-DF2": 0.84, "PBE0-D3(BJ)": 0.74}}, "barrier_eV": {"r²SCAN+rVV10": 2.37, "r²SCAN": 2.41, "rev-vdW-DF2": 2.41, "PBE0-D3(BJ)": 2.38}, "r²SCAN+rVV10": {"zero-point_energies_to_add_eV": {"before the top": 0.06, "top": 0.06, "products": 0.16}, "top's_imaginary_wavenumber_with_the_rest_of_the_film_held_per_cm": 204, "each_step's_start,_saddle_and_end_over_the_path's_start,_at_the_search's_settings,_eV": [[0.0, 2.37, 2.22], [2.12, 2.21, 2.09], [2.03, 2.36, 1.35]], "bare_film": {"M's_neighbours_Å": "O 1.45, O 1.55, O 1.55, O 1.59", "X's_neighbours_Å": "P 1.59, P 1.60", "angles_at_X_from_M_degrees": [133], "distances_Å": {"M–X": 1.59}, "Bader_charges": {"M": 3.78, "X": -1.57}, "gap_at_Γ_eV": {"r²SCAN+rVV10": 5.77, "PBE0-D3(BJ)": 7.79}}, "before the top": {"distances_Å": {"M–X": 1.59, "M–Y": 7.05, "Y–H": 1.34, "X–H": 7.41}, "Bader_charges": {"M": 3.78, "X": -1.57, "Y": 0.09, "H": -0.02}, "Y's_neighbours_Å": "H 1.34, H 1.34", "gap_at_Γ_eV": {"r²SCAN+rVV10": 4.71, "PBE0-D3(BJ)": 6.44}}, "top": {"distances_Å": {"M–X": 1.56, "M–Y": 3.09, "Y–H": 1.88, "X–H": 3.4}, "Bader_charges": {"M": 3.82, "X": -1.54, "Y": -0.56, "H": 0.56}, "other_bonds_changed": {"made": {"Si–S(Y)": 1}}, "gap_at_Γ_eV": {"r²SCAN+rVV10": 4.5, "PBE0-D3(BJ)": 6.22}}, "products": {"distances_Å": {"M–X": 4.04, "M–Y": 2.06, "Y–H": 6.6, "X–H": 0.99}, "Bader_charges": {"M": 3.32, "X": -1.44, "Y": -0.42, "H": 0.68}, "Y's_neighbours_Å": "H 1.36, P 2.06", "gap_at_Γ_eV": {"r²SCAN+rVV10": 4.88, "PBE0-D3(BJ)": 6.66}}, "atoms_about_M_at_the_top_Å": "P(M) 0.00 0.00 0.00; O -0.96 1.13 0.28; O -0.68 -1.32 0.31; O 0.56 0.04 -1.42; O(X) 1.25 0.11 0.92; H(H) -1.80 0.81 -0.39; P 2.62 -0.76 0.65; S(Y) -2.44 -0.13 -1.89; O 2.10 -2.20 0.84; O 3.29 -0.43 -0.58; H -3.02 -1.22 -1.36; O -0.64 1.86 -3.06; O -3.70 0.80 0.98; O 3.44 -0.40 1.93; O -2.65 3.21 0.99; O -3.18 2.48 -2.46; Si -4.30 1.23 -2.50; O -5.08 0.47 -1.26; O -4.36 0.42 -3.92", "rates": {"25 °C": {"log10_prefactor_per_s": 11.3, "log10_rate_once_there_per_s": -28.8, "log10_rate_at_1_bar_per_s": -29.4, "its_range_over_the_methods": [-35.5, -29.4], "free_energy_of_reaction_eV": 1.42}, "400 °C": {"log10_prefactor_per_s": 11.0, "log10_rate_once_there_per_s": -6.8, "log10_rate_at_1_bar_per_s": -10.8, "its_range_over_the_methods": [-13.5, -10.8], "free_energy_of_reaction_eV": 2.08}, "900 °C": {"log10_prefactor_per_s": 10.8, "log10_rate_once_there_per_s": 0.7, "log10_rate_at_1_bar_per_s": -4.3, "its_range_over_the_methods": [-5.8, -4.3], "free_energy_of_reaction_eV": 2.91}}}, "doubts": ["Some of these results are doubtful; see the notes after them."], "notes_on_the_results": {"doubts": ["The path's stretches weren't all joined by saddles' own descents, so it may have a further hump."]}}, {"cell": 2, "atoms_M_and_X": [34, 98], "chosen_for": "being typical", "outcome": "The path has 2 saddles. The products' lowest form is 0.98 eV under the path's own end.", "over_the_free_gas_and_the_bare_film_eV": {"before the top": {"r²SCAN+rVV10": -0.29, "r²SCAN": 0.03, "rev-vdW-DF2": -0.24, "PBE0-D3(BJ)": -0.32}, "top": {"r²SCAN+rVV10": 2.06, "r²SCAN": 2.39, "rev-vdW-DF2": 1.94, "PBE0-D3(BJ)": 2.03}, "products": {"r²SCAN+rVV10": 0.98, "r²SCAN": 1.3, "rev-vdW-DF2": 0.87, "PBE0-D3(BJ)": 0.92}}, "barrier_eV": {"r²SCAN+rVV10": 2.35, "r²SCAN": 2.37, "rev-vdW-DF2": 2.18, "PBE0-D3(BJ)": 2.35}, "r²SCAN+rVV10": {"zero-point_energies_to_add_eV": {"before the top": 0.06, "top": 0.04, "products": 0.17}, "top's_imaginary_wavenumber_with_the_rest_of_the_film_held_per_cm": 739, "each_step's_start,_saddle_and_end_over_the_path's_start,_at_the_search's_settings,_eV": [[0.0, 2.26, 2.17], [1.18, 2.36, 2.22]], "bare_film": {"M's_neighbours_Å": "O 1.46, O 1.56, O 1.56, O 1.57", "X's_neighbours_Å": "P 1.57, Si 1.64", "angles_at_X_from_M_degrees": [129], "distances_Å": {"M–X": 1.57}, "Bader_charges": {"M": 3.77, "X": -1.59}, "gap_at_Γ_eV": {"r²SCAN+rVV10": 5.94, "PBE0-D3(BJ)": 7.93}}, "before the top": {"distances_Å": {"M–X": 1.56, "M–Y": 4.65, "Y–H": 1.35, "X–H": 3.98}, "Bader_charges": {"M": 3.78, "X": -1.59, "Y": 0.04, "H": 0.03}, "Y's_neighbours_Å": "H 1.34, H 1.35", "gap_at_Γ_eV": {"r²SCAN+rVV10": 4.13, "PBE0-D3(BJ)": 5.8}}, "top": {"distances_Å": {"M–X": 2.19, "M–Y": 2.06, "Y–H": 3.09, "X–H": 1.21}, "Bader_charges": {"M": 3.26, "X": -1.48, "Y": -0.26, "H": 0.64}, "gap_at_Γ_eV": {"r²SCAN+rVV10": 5.52, "PBE0-D3(BJ)": 7.24}}, "products": {"distances_Å": {"M–X": 2.79, "M–Y": 2.05, "Y–H": 3.07, "X–H": 0.97}, "Bader_charges": {"M": 3.31, "X": -1.44, "Y": -0.23, "H": 0.66}, "Y's_neighbours_Å": "H 1.36, P 2.05", "other_bonds_changed": {"made": {"Si–O": 1}}, "gap_at_Γ_eV": {"r²SCAN+rVV10": 5.48, "PBE0-D3(BJ)": 7.27}}, "atoms_about_M_at_the_top_Å": "P(M) 0.00 0.00 0.00; O 0.95 -0.77 0.92; O -1.48 -0.13 0.49; O 0.34 1.48 0.36; H(H) 0.60 -1.78 0.40; S(Y) 0.20 0.07 -2.04; O(X) -0.11 -2.12 -0.53; H 0.38 1.41 -2.08; Si 1.68 1.85 1.26; Si 0.54 -3.32 -1.35; O -0.74 -3.36 2.08; O 2.11 -3.47 -1.02; O 0.37 -3.18 -2.97; O -0.37 -4.60 -0.94", "rates": {"25 °C": {"log10_prefactor_per_s": 12.1, "log10_rate_once_there_per_s": -27.6, "log10_rate_at_1_bar_per_s": -30.8, "its_range_over_the_methods": [-36.5, -28.7], "free_energy_of_reaction_eV": 1.63}, "400 °C": {"log10_prefactor_per_s": 11.7, "log10_rate_once_there_per_s": -5.9, "log10_rate_at_1_bar_per_s": -11.1, "its_range_over_the_methods": [-13.6, -10.1], "free_energy_of_reaction_eV": 2.26}, "900 °C": {"log10_prefactor_per_s": 11.6, "log10_rate_once_there_per_s": 1.5, "log10_rate_at_1_bar_per_s": -4.1, "its_range_over_the_methods": [-5.6, -3.6], "free_energy_of_reaction_eV": 3.05}}}, "doubts": ["Some of these results are doubtful; see the notes after them."], "notes_on_the_results": {"doubts": ["The path's stretches weren't all joined by saddles' own descents, so it may have a further hump.", "The path's own end is only 0.15 eV under its top, so the way on to the products' lowest form may pass higher."]}}, {"cell": 2, "atoms_M_and_X": [36, 48], "chosen_for": "a low top and low products", "outcome": "The path has 2 saddles. The barrier counts from another minimum of the molecule's, which lies 0.05 eV under the path's start. With the rest of the film held, the reacting atoms have no unstable vibration at the top, so their softest stands in for it, and any rate is rougher. The products' lowest form is 0.05 eV under the path's own end.", "over_the_free_gas_and_the_bare_film_eV": {"before the top": {"r²SCAN+rVV10": -0.33, "r²SCAN": -0.02, "rev-vdW-DF2": -0.26, "PBE0-D3(BJ)": -0.35}, "top": {"r²SCAN+rVV10": 1.33, "r²SCAN": 1.65, "rev-vdW-DF2": 1.22, "PBE0-D3(BJ)": 1.31}, "products": {"r²SCAN+rVV10": -0.21, "r²SCAN": 0.1, "rev-vdW-DF2": -0.24, "PBE0-D3(BJ)": -0.26}}, "barrier_eV": {"r²SCAN+rVV10": 1.66, "r²SCAN": 1.67, "rev-vdW-DF2": 1.48, "PBE0-D3(BJ)": 1.66}, "r²SCAN+rVV10": {"zero-point_energies_to_add_eV": {"before the top": 0.07, "top": 0.12, "products": 0.15}, "each_step's_start,_saddle_and_end_over_the_path's_start,_at_the_search's_settings,_eV": [[0.0, 1.56, 1.37], [1.47, 1.63, 0.14]], "bare_film": {"M's_neighbours_Å": "O 1.45, O 1.57, O 1.58, O 1.59", "X's_neighbours_Å": "P 1.59, Si 1.65", "angles_at_X_from_M_degrees": [136], "distances_Å": {"M–X": 1.59}, "Bader_charges": {"M": 3.76, "X": -1.6}, "gap_at_Γ_eV": {"r²SCAN+rVV10": 5.94, "PBE0-D3(BJ)": 7.93}}, "before the top": {"distances_Å": {"M–X": 1.58, "M–Y": 3.64, "Y–H": 1.34, "X–H": 4.34}, "Bader_charges": {"M": 3.76, "X": -1.6, "Y": 0.05, "H": 0.0}, "Y's_neighbours_Å": "H 1.34, H 1.34", "gap_at_Γ_eV": {"r²SCAN+rVV10": 4.28, "PBE0-D3(BJ)": 5.93}}, "top": {"distances_Å": {"M–X": 2.13, "M–Y": 2.1, "Y–H": 3.75, "X–H": 1.94}, "Bader_charges": {"M": 3.34, "X": -1.53, "Y": -0.31, "H": 0.68}, "other_bonds_changed": {"made": {"O–H(H)": 1}}, "gap_at_Γ_eV": {"r²SCAN+rVV10": 4.82, "PBE0-D3(BJ)": 6.55}}, "products": {"distances_Å": {"M–X": 3.07, "M–Y": 2.06, "Y–H": 4.43, "X–H": 0.98}, "Bader_charges": {"M": 3.32, "X": -1.49, "Y": -0.33, "H": 0.67}, "Y's_neighbours_Å": "H 1.35, P 2.06", "gap_at_Γ_eV": {"r²SCAN+rVV10": 5.32, "PBE0-D3(BJ)": 7.05}}, "atoms_about_M_at_the_top_Å": "P(M) 0.00 0.00 0.00; O -1.50 0.33 -0.23; O 0.96 1.02 0.68; O 0.68 -1.07 -0.93; H(H) 0.82 -0.64 -1.80; S(Y) -0.28 -1.13 1.75; O(X) 0.17 1.19 -1.76; H -1.24 -1.91 1.24; Si 0.84 2.60 1.12; O -2.11 -0.49 -2.71; Si 1.19 1.83 -2.80; O 2.45 0.77 -2.95; O 1.72 3.30 -2.30; O 2.81 -1.87 -3.06; O 0.67 2.07 -4.35", "rates": {"25 °C": {"log10_prefactor_per_s": 10.8, "log10_rate_once_there_per_s": -17.3, "log10_rate_at_1_bar_per_s": -19.9, "its_range_over_the_methods": [-25.3, -18.1], "free_energy_of_reaction_eV": 0.42}, "400 °C": {"log10_prefactor_per_s": 11.2, "log10_rate_once_there_per_s": -1.3, "log10_rate_at_1_bar_per_s": -6.2, "its_range_over_the_methods": [-8.6, -5.4], "free_energy_of_reaction_eV": 1.03}, "900 °C": {"log10_prefactor_per_s": 11.3, "log10_rate_once_there_per_s": 4.1, "log10_rate_at_1_bar_per_s": -1.4, "its_range_over_the_methods": [-2.8, -0.9], "free_energy_of_reaction_eV": 1.8}}}, "doubts": ["Some of these results are doubtful; see the notes after them."], "notes_on_the_results": {"doubts": ["The path's stretches weren't all joined by saddles' own descents, so it may have a further hump."]}}, {"cell": 3, "atoms_M_and_X": [34, 77], "chosen_for": "being typical", "outcome": "The path has 2 saddles. The barrier counts from another minimum of the molecule's, which lies 0.12 eV under the path's start. With the rest of the film held, the reacting atoms have no unstable vibration at the top, so their softest stands in for it, and any rate is rougher.", "over_the_free_gas_and_the_bare_film_eV": {"before the top": {"r²SCAN+rVV10": -0.22, "r²SCAN": 0.13, "rev-vdW-DF2": -0.12, "PBE0-D3(BJ)": -0.22}, "top": {"r²SCAN+rVV10": 1.84, "r²SCAN": 2.21, "rev-vdW-DF2": 1.68, "PBE0-D3(BJ)": 1.86}, "products": {"r²SCAN+rVV10": 0.53, "r²SCAN": 0.88, "rev-vdW-DF2": 0.49, "PBE0-D3(BJ)": 0.52}}, "barrier_eV": {"r²SCAN+rVV10": 2.06, "r²SCAN": 2.08, "rev-vdW-DF2": 1.81, "PBE0-D3(BJ)": 2.08}, "r²SCAN+rVV10": {"zero-point_energies_to_add_eV": {"before the top": 0.09, "top": 0.12, "products": 0.16}, "each_step's_start,_saddle_and_end_over_the_path's_start,_at_the_search's_settings,_eV": [[0.0, 1.37, 1.35], [1.4, 1.96, 0.66]], "bare_film": {"M's_neighbours_Å": "O 1.46, O 1.54, O 1.56, O 1.57", "X's_neighbours_Å": "P 1.56, Si 1.63", "angles_at_X_from_M_degrees": [143], "distances_Å": {"M–X": 1.56}, "Bader_charges": {"M": 3.77, "X": -1.6}, "gap_at_Γ_eV": {"r²SCAN+rVV10": 5.85, "PBE0-D3(BJ)": 7.85}}, "before the top": {"distances_Å": {"M–X": 1.57, "M–Y": 3.46, "Y–H": 1.34, "X–H": 5.92}, "Bader_charges": {"M": 3.77, "X": -1.6, "Y": 0.06, "H": 0.0}, "Y's_neighbours_Å": "H 1.34, H 1.34", "gap_at_Γ_eV": {"r²SCAN+rVV10": 4.25, "PBE0-D3(BJ)": 5.97}}, "top": {"distances_Å": {"M–X": 2.19, "M–Y": 2.1, "Y–H": 3.64, "X–H": 1.68}, "Bader_charges": {"M": 3.31, "X": -1.53, "Y": -0.33, "H": 0.68}, "other_bonds_changed": {"made": {"O–H(H)": 1}}, "gap_at_Γ_eV": {"r²SCAN+rVV10": 4.78, "PBE0-D3(BJ)": 6.56}}, "products": {"distances_Å": {"M–X": 3.05, "M–Y": 2.05, "Y–H": 4.29, "X–H": 0.99}, "Bader_charges": {"M": 3.32, "X": -1.48, "Y": -0.38, "H": 0.66}, "Y's_neighbours_Å": "H 1.35, P 2.05", "gap_at_Γ_eV": {"r²SCAN+rVV10": 5.16, "PBE0-D3(BJ)": 6.92}}, "atoms_about_M_at_the_top_Å": "P(M) 0.00 0.00 0.00; O 1.22 0.94 -0.05; O -1.26 0.91 -0.04; O -0.14 -1.37 0.76; H(H) -0.13 -1.08 1.72; S(Y) 0.05 -0.88 -1.91; O(X) 0.10 0.53 2.12; H 0.68 -1.96 -1.41; Si -2.81 0.49 0.32; Si 2.28 1.36 -1.27; Si 0.40 0.35 3.65; O -0.94 1.37 -3.43; O 1.48 -3.13 2.39; O -0.45 -0.97 4.19; O 1.97 0.07 3.96; O -0.06 1.56 4.64", "rates": {"25 °C": {"log10_prefactor_per_s": 11.6, "log10_rate_once_there_per_s": -23.2, "log10_rate_at_1_bar_per_s": -28.7, "its_range_over_the_methods": [-34.9, -26.0], "free_energy_of_reaction_eV": 1.17}, "400 °C": {"log10_prefactor_per_s": 11.8, "log10_rate_once_there_per_s": -3.6, "log10_rate_at_1_bar_per_s": -10.3, "its_range_over_the_methods": [-13.1, -9.1], "free_energy_of_reaction_eV": 1.8}, "900 °C": {"log10_prefactor_per_s": 11.9, "log10_rate_once_there_per_s": 3.1, "log10_rate_at_1_bar_per_s": -3.9, "its_range_over_the_methods": [-5.4, -3.2], "free_energy_of_reaction_eV": 2.6}}}, "doubts": ["Some of these results are doubtful; see the notes after them."], "notes_on_the_results": {"doubts": ["The path's stretches weren't all joined by saddles' own descents, so it may have a further hump."]}}], "run_times": ["r²SCAN+rVV10 relaxation of the film alone, in VASP, 3 runs (110 atoms): 235 to 274 s each on 16 vCPUs (Intel Xeon).", "a search for the reaction's paths with the learned potential PET-MAD and D3(BJ), 12 runs (112 to 113 atoms): 3,585 to 20,558 s each on 8 vCPUs (AMD EPYC, Intel Xeon).", "a search for the reaction's paths with the learned potential PET-MAD and D3(BJ), 3 runs (113 atoms): 3,620 to 5,134 s each on 32 vCPUs (AMD EPYC).", "a search from other gases' saddles with the learned potential PET-MAD and D3(BJ), 3 runs (113 atoms): 3,208 to 4,171 s each on 8 vCPUs (AMD EPYC, Intel Xeon).", "a search for the ways between a path's saddles with the learned potential PET-MAD and D3(BJ), 3 runs (113 atoms): 1,208 to 2,520 s each on 8 vCPUs (AMD EPYC, Intel Xeon).", "r²SCAN+rVV10 search for the saddle and its two sides, in VASP, with the learned potential PET-MAD choosing the steps, 5 runs (113 atoms): 2,465 to 10,955 s each on 16 vCPUs (AMD EPYC, Intel Xeon).", "r²SCAN+rVV10 relaxation of the products, in VASP, with the learned potential PET-MAD choosing the steps, 6 runs (113 atoms): 168 to 385 s each on 16 vCPUs (AMD EPYC, Intel Xeon).", "a search for the products' other forms with the learned potential PET-MAD and D3(BJ), 5 runs (113 atoms): 241 to 358 s each on 4 vCPUs (AMD EPYC, Intel Xeon).", "r²SCAN+rVV10 relaxation of the film once the gas is taken out, in VASP, with the learned potential PET-MAD choosing the steps, 6 runs (110 atoms): 225 to 601 s each on 16 vCPUs (AMD EPYC, Intel Xeon).", "a search for the molecule's other poses with the learned potential PET-MAD and D3(BJ), 5 runs (113 atoms): 75 to 91 s each on 4 vCPUs (AMD EPYC).", "single points in r²SCAN+rVV10, then rev-vdW-DF2, then r²SCAN, then PBE0-D3(BJ), in VASP, 19 runs (3 to 113 atoms): 213 to 2,059 s each on 16 vCPUs (AMD EPYC, Intel Xeon).", "r²SCAN+rVV10 vibrations of the reacting atoms, by finite differences, in VASP, 20 runs (110 to 113 atoms): 587 to 3,932 s each on 16 vCPUs (AMD EPYC, Intel Xeon).", "r²SCAN+rVV10 single points with no spin, opposed spins and as a triplet, in VASP, 10 runs (113 atoms): 475 to 3,032 s each on 16 vCPUs (AMD EPYC, Intel Xeon).", "r²SCAN+rVV10 relaxation and vibrations of the free gas, in VASP (3 atoms): 383 s on 16 vCPUs (AMD EPYC)."]}